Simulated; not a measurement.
{"formula": "Ca4PrO(BO3)3", "space_group": "Cm", "property": "the electronic and static permittivities, Born charges and optical vibrations at Γ", "method": {"name": "the dielectric response, starting from the crystal as relaxed in BLYP", "program": "our DFT code", "run_in": "BLYP", "as_run": ["Our DFT code calculated the response to a field and the vibrations at Γ by perturbation theory in BLYP, for the relaxed crystal."], "by_quantity": ["birefringence: BLYP, of the electrons alone, at long wavelengths; in size", "refractive index: BLYP, of the electrons alone, at long wavelengths"], "in_general": "Perturbation theory gives the electronic permittivity and, except in most magnets, the Born charges. Where it can't take the ground state's functional, another stands in. Harmonic vibrations give the ions' part. Against measurements, r²SCAN's electronic permittivity was typically 5% off (HSE06's 2%), at worst 31% high or 66% low, and the top frequency 3%. Across 120 crystals, r²SCAN's static permittivity was typically 4% off below 20, and 21% above. Our DFT code gives the electrons' response and force constants. A repeat uses VASP. Our own scripts take slopes where runs give only forces or Berry phases, impose symmetry and sum rules, find the modes, and apply Gonze and Lee's formulas.", "caveats": ["Our PAW files hold the 4f electrons of Pr in the core, as those of a trivalent ion, so its 4f moments and levels are left out unless a method treats that shell by name."]}, "notes": ["Our DFT code calculated the response to a field and the vibrations at Γ by perturbation theory in BLYP, for the relaxed crystal."], "caution": "Some of these results are doubtful; see the notes after them.", "structure": {"cell": {"a": 8.271, "b": 16.33, "c": 3.669, "beta": 101.38}, "sites": [["Ca", "4b", 0, 0.1141, 0], ["Ca", "4b", 0.1271, 0.3199, 0.3368], ["Pr", "2a", 0.3558, 0, 0.6708], ["B", "2a", 0.7397, 0, 0.3756], ["B", "4b", 0.3086, 0.1966, 0.7524], ["O", "2a", 0.176, 0, 0.088], ["O", "2a", 0.5678, 0, 0.2832], ["O", "4b", 0.1561, 0.8293, 0.5558], ["O", "4b", 0.3238, 0.4259, 0.4215], ["O", "4b", 0.3197, 0.2717, 0.9316], ["O", "4b", 0.4486, 0.1476, 0.7634]], "relaxed_in": "BLYP", "starting_structure": "a measured one from the Crystallography Open Database"}, "values": {"electronic_permittivity": 3.14, "static_permittivity": null, "refractive_index": 1.772, "birefringence": 0.04, "lowest_optical_vibration_at_Γ_in_cm⁻¹": 11, "highest_vibration_at_Γ_without_the_longitudinal_shift_in_cm⁻¹": 1284, "highest_vibration_at_Γ_with_the_longitudinal_shift_in_cm⁻¹": 1293}, "notes_on_the_results": {"notes": ["Electronic permittivity ε∞, with the ions held: 3.18 along b, and from 3.05 to 3.19 in the plane of a and c, with a mean of 3.14. Well below the gap and above the vibrations, the mean gives a refractive index of 1.772, and the birefringence is 0.040.", "Born charges in e, as means over directions, with their range over an element's sites: Ca +2.40 to +2.45, Pr +3.81, B +1.92 to +2.10, O −2.38 to −1.86.", "The static permittivity is too unsure to count as a result. A polar vibration, at 11 cm⁻¹, is too near zero to tell whether the crystal would distort, since for such a vibration a real frequency under 26 cm⁻¹ can't be told from an imaginary one. As calculated, the static permittivity would be 35.4 along b, and from 9.77 to 11.4 in the plane of a and c, with a mean of 18.8. The polar vibrations' mean frequency, weighted by what each adds and taken over inverse squares, is only roughly 17 cm⁻¹.", "Optical vibrations at Γ, without the longitudinal shift, run from 11 to 1284 cm⁻¹, and number 51. The lowest one's kinetic energy is 53% O, 24% Ca and 23% Pr, and the highest one's 71% B and 29% O. With the field that a long polar wave brings, the highest frequency in any direction is 1293 cm⁻¹."], "on_the_method": {"caveats": ["The static permittivity is too unsure to count as a result. A polar vibration, at 11 cm⁻¹, is too near zero to tell whether the crystal would distort, since for such a vibration a real frequency under 26 cm⁻¹ can't be told from an imaginary one."]}}, "run_times": {"this_calculation": ["Our DFT code, BLYP DFPT Γ-point phonons, permittivity and Born charges with their ground state (18 atoms, 40 k-points, 80-point k-mesh for the field's response in a reduced basis, 320-point k-mesh for the sum of the electric susceptibility): 5.2 min on 16 vCPUs (AMD EPYC)."]}}